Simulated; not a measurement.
{"formula": "TiNb2Te6", "space_group": "C2/m", "property": "plasma frequency and Fermi velocity", "method": {"name": "r²SCAN+rVV10", "program": "The DFT code and BoltzTraP2 26.3.1", "known_error": "In our tests on 28 metals, its plasma frequencies missed the measured ones by 13% in the median and were mostly too high, most of all in the magnets Fe and FeSn, at 1.7 and 2.6 times the measured."}, "notes": ["BoltzTraP2 interpolated the bands from 1796 irreducible k-points. The sums over the Fermi surface are at 300 K, without spin–orbit coupling. The plasma frequency is Drude's, unscreened. All electrons are taken to have one mean free path λ, which isn't calculated. Correlations that make electrons heavier are left out.", "These are the figures of the magnetic order that is given, and can change much with that order."], "caution": "The crystal's structure or ground state is in some doubt; see the notes after the results.", "values": {"plasma_frequency_eV": 2.49, "rms_fermi_velocity_1e5_m_per_s": 3.57, "resistivity_times_mean_free_path_1e-16_ohm_m2": 30.8, "lowest_plasma_frequency_eV": 1.32, "highest_plasma_frequency_eV": 2.93, "resistivity_times_mean_free_path_along_best_axis_1e-16_ohm_m2": 22.3, "resistivity_times_mean_free_path_along_worst_axis_1e-16_ohm_m2": 89.7, "spin_polarisation_of_current_percent": -29}, "structure": {"cell": {"a": 14.992, "b": 3.722, "c": 9.413, "beta": 110.95}, "sites": [["Ti", "2a", 0, 0, 0], ["Nb", "4i", 0.3254, 0, 0.6518], ["Te", "4i", 0.0261, 0, 0.3068], ["Te", "4i", 0.3146, 0, 0.3524], ["Te", "4i", 0.3595, 0, 0.9713]], "relaxed_in": "r²SCAN+rVV10", "starting_structure": "a calculated one from the Alexandria database"}, "ground_state": {"method": "r²SCAN+rVV10", "program": "dft", "energy_above_hull_meV_per_atom": 23, "magnetic_order": "ferromagnetic", "kind_of_order_is_decided_in_this_method": false}, "notes_on_the_results": {"notes": ["The plasma frequency is 2.93 eV along b, 2.88 at 26° from the normal to the ab plane and 1.32 along [10−1], with a root mean square of 2.49.", "The resistivity times λ is 22.3 × 10⁻¹⁶ Ω m² along b, 24.1 at 26° from [101] and 89.7 at 2° from [10−1], with a harmonic mean of 30.8.", "The mean plasma frequency is 1.48 eV for the majority spin and 2.00 eV for the minority spin, which add in squares. In these sums the two spins have 0.27 and 0.24 states per eV and atom, with root-mean-square velocities of 2.92 and 4.20 × 10⁵ m/s. With one relaxation time, the current's spin polarisation is 29%, in favour of the minority spin.", "The remaining notes are on the crystal's structure and ground state.", "The magnetic order is undecided, since the lowest states are too close to rank with confidence. DFT often gives a metal weak moments that the real one lacks, so this one's may not be real."]}, "run_times": {"this_property": ["r²SCAN+rVV10 single point with band energies, 8 runs (9 atoms, 432 k-points, spin-polarised): from 34 s (bands at 88 k-points) to 65 s (bands at 898 k-points) on 16 vCPUs (AMD EPYC), summing to 6.3 min.", "BoltzTraP2, band interpolation and Boltzmann transport, 4 runs (9 atoms, 11 bands): from 3 s (88 irreducible k-points) to 15 s (1,796 irreducible k-points) on 4 vCPUs (Intel Xeon), summing to 27 s.", "Together these used 1.7 vCPU-hours."]}}